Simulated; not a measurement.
{"formula": "Mg2InGa", "space_group": "P4/mmm", "property": "electric field gradients and quadrupole couplings", "method": {"name": "r²SCAN", "program": "dft", "known_error": "In our tests on 74 crystals, 83 quadrupole couplings of various elements lay typically 10% from the measured ones, and within 25% four times in five, though small ones can be far off."}, "notes": ["The gradients are for atoms at rest. Vzz is the tensor's principal value of largest size. A coupling is the size of eQVzz/h, for the isotope's tabulated quadrupole moment Q (Stone, IAEA, INDC(NDS)-0833, 2021).", "Spin–orbit coupling is left out, which can move the gradients at and beside In. In our tests it moved some heavy elements' by next to nothing, and Bi's in Bi₂Se₃ by over half."], "caution": "Some of these results are doubtful; see the notes after them.", "values": {"sites": {"Mg": {"Vzz_1e21_V_per_m2": 0.16, "asymmetry": 0.0, "isotope": "25Mg", "quadrupole_coupling_size_MHz": 0.752, "highest_NQR_line_MHz": 0.226}, "In": {"Vzz_1e21_V_per_m2": -2.59, "asymmetry": 0.0, "isotope": "115In", "quadrupole_coupling_size_MHz": 48.4, "highest_NQR_line_MHz": 8.06}, "Ga": {"Vzz_1e21_V_per_m2": -3.65, "asymmetry": 0.0, "Vzz_axis": "along c", "isotope": "69Ga", "quadrupole_coupling_size_MHz": 15.1, "highest_NQR_line_MHz": 7.54}}}, "structure": {"cell": {"a": 3.141, "c": 8.359}, "sites": [["Mg", "2g", 0, 0, 0.2733], ["In", "1c", 0.5, 0.5, 0], ["Ga", "1d", 0.5, 0.5, 0.5]], "relaxed_in": "r²SCAN", "starting_structure": "a calculated one from the Alexandria database"}, "ground_state": {"method": "r²SCAN", "program": "dft", "energy_above_hull_meV_per_atom": 24, "magnetic_order": "none"}, "notes_on_the_results": {"notes": ["At Ga, a coarser mesh of k-points changes the gradient by 5%.", "By Löwdin's projections, Ga's p orbital along the axis of Vzz holds 1.16 electrons, and the two across it 0.87 each on average. These counts move charge from anions to cations, so they compare only between sites with like neighbours, and to about 0.03 electron. In our tests such counts followed large changes of a gradient, but not always those of about 10%.", "At Mg and In, a coarser mesh of k-points may change the gradient by up to a quarter, or by 0.04 × 10²¹ V/m² where it is small.", "The remaining notes are on the crystal's structure and ground state.", "The crystal's relaxation moved far from the starting structure."]}, "run_times": {"this_property": ["r²SCAN single point with electric field gradients (4 atoms, 12,168 k-points): 13 s on 16 vCPUs (AMD EPYC).", "r²SCAN single point with electric field gradients (4 atoms, 4,732 k-points): 18 s on 4 vCPUs (AMD EPYC).", "r²SCAN single point (4 atoms, 2,560 k-points): 13 s on 4 vCPUs (AMD EPYC).", "Together these used 5.5 vCPU-minutes."]}}